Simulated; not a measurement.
{"formula": "Mn2SCl2", "space_group": "P-3m1", "property": "effective masses", "method": {"name": "r²SCAN+rVV10 without spin–orbit coupling or phonons, as the bare bands' conductivity masses, averaged over each edge's carriers at 300 K", "program": "The DFT code and BoltzTraP2 26.3.1", "known_error": "We have no test on magnets, whose masses depend strongly on the functional."}, "notes": ["A carrier's mass is the harmonic mean over directions.", "The distance to the next band is the least at one k-point, among the states within 0.1 eV of the edge.", "The moments are held in their order, which a real crystal may have lost at 300 K. Another order, even of nearly the same energy, can halve or double a heavy mass.", "Values are capped at 50 mₑ. A heavier mass is only rough, and the interpolation's noise can make it far too light.", "The remaining notes are on the crystal's structure and ground state.", "Without a U, the gap in r²SCAN+rVV10 of a compound with moments on an open d shell can be several times too narrow.", "r²SCAN+rVV10 can choose the wrong magnetic order, or give one to a crystal that really has none."], "values": {"electron_mass_mₑ": 1.5, "electron_masses_by_direction_mₑ": {"in the ab plane": 1.0, "along c": "over 50"}, "electron_density_of_states_mass_mₑ": 6.0, "effective_density_of_conduction_states_at_300_K_per_cm3": 3.7e+20, "conduction_bottom_at": "M", "distance_to_the_next_conduction_band_of_its_spin_eV": 1.03, "hole_mass_mₑ": 1.8, "hole_masses_by_direction_mₑ": {"in the ab plane": 1.2, "along c": 31}, "hole_density_of_states_mass_mₑ": 3.9, "effective_density_of_valence_states_at_300_K_per_cm3": 1.9e+20, "valence_top_at": "A", "distance_to_the_next_valence_band_of_its_spin_eV": 0.0}, "structure": {"cell": {"a": 3.656, "c": 8.764}, "sites": [["Mn", "2d", "1/3", "2/3", 0.169], ["S", "1a", 0, 0, 0], ["Cl", "2d", "1/3", "2/3", 0.6722]], "relaxed_in": "r²SCAN+rVV10", "starting_structure": "a calculated one from the Alexandria database"}, "ground_state": {"method": "r²SCAN+rVV10", "program": "dft", "energy_above_hull_meV_per_atom": 10, "magnetic_order": "antiferromagnetic"}, "notes_on_the_results": {"notes": ["Electrons, whose edge lies at M: 1.02 mₑ in the ab plane and 62 along c, with a harmonic mean of 1.52. Their density-of-states mass, with all bands and valleys, is 6.01 mₑ. At the edge's own wavevector, the next band of its spin lies 1.22 eV higher. Among the states within 0.1 eV of the edge, that vertical distance falls to about 1.03 eV.", "Two bands of one spin meet at the valence top, to within 5 meV."]}, "run_times": {"this_property": ["r²SCAN+rVV10 single point with band energies (5 atoms, 450 k-points, bands at 68 k-points, spin-polarised): 15 s on 4 vCPUs (AMD EPYC).", "r²SCAN+rVV10 single point with band energies, 4 runs (5 atoms, 450 k-points, spin-polarised): from 11 s (bands at 248 k-points) to 15 s (bands at 320 k-points) on 16 vCPUs (AMD EPYC), summing to 54 s.", "BoltzTraP2, band interpolation and Boltzmann transport (5 atoms, 6 bands, 553 irreducible k-points): 10 s on 4 vCPUs (Intel Xeon).", "Together these used 16 vCPU-minutes."]}}